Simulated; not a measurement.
{"formula": "K2S2", "space_group": "P6_3/mmc", "property": "band gap", "method": {"name": "HSE06, without phonons or spin–orbit coupling, but for the values that name the coupling", "program": "dft", "known_error": "In our tests on 150 semiconductors to which it gave 1 to 4 eV, HSE06 missed the measured gap by 0.3 eV on average, and was up to about 1 eV too narrow in ionic ones."}, "values": {"band_gap_eV": 2.74, "gap_type": "direct", "valence_top_at": "Γ", "conduction_bottom_at": "Γ", "least_direct_gap_eV": 2.74, "band_gap_with_spin_orbit_eV": 2.71}, "structure": {"cell": {"a": 5.039, "c": 10.597}, "sites": [["K", "2a", 0, 0, 0], ["K", "2c", "1/3", "2/3", 0.25], ["S", "4f", "1/3", "2/3", 0.6488]], "relaxed_in": "r²SCAN+rVV10", "starting_structure": "a calculated one from the Alexandria database"}, "ground_state": {"method": "r²SCAN+rVV10", "program": "dft", "energy_above_hull_meV_per_atom": 8, "band_gap_eV": 1.92, "magnetic_order": "none"}, "notes_on_the_results": {"notes": ["The gap with spin–orbit coupling is HSE06's, less the 0.03 eV that the coupling takes from the gap in r²SCAN on this structure.", "The remaining notes are on the crystal's structure and ground state.", "The crystal lies 8 meV per atom above another structure of this formula, one from the Materials Project in space group P-62m."]}, "run_times": {"this_property": ["HSE06 single point with band energies (8 atoms, 75 k-points, bands at 5 k-points): 25 s on 16 vCPUs (Intel Xeon).", "r²SCAN single point, 2 runs (8 atoms): 7 s (75 k-points) and 9 s (256 k-points) on 4 vCPUs (Intel Xeon).", "r²SCAN single point with band energies, 2 runs (8 atoms, 75 k-points): 6 s (bands at 3 k-points) and 8 s (bands at 36 k-points) on 4 vCPUs (Intel Xeon).", "r²SCAN+SOC single point with band energies (8 atoms, 75 k-points, with a search for the band edges over many further k-points): 5 s on 16 vCPUs (Intel Xeon).", "Together these used 10 vCPU-minutes.", "Of these, the runs added for a study of the band edges with spin–orbit coupling (methods run: r²SCAN, r²SCAN+SOC) used 3.3 vCPU-minutes.", "A calculation may also rest on runs that weren't added for it."]}}